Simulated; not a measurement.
{"formula": "YPtIn2", "space_group": "Cmcm", "property": "electric field gradients and quadrupole couplings", "method": {"name": "r²SCAN", "program": "dft", "known_error": "These runs use's own PAW data, which differ from the ground state's."}, "notes": ["The gradients are for atoms at rest. Vzz is the tensor's principal value of largest size. A coupling is the size of eQVzz/h, for the isotope's tabulated quadrupole moment Q (Stone, IAEA, INDC(NDS)-0833, 2021).", "Spin–orbit coupling is left out, which can move the gradients at and beside Pt and In. In our tests it moved some heavy elements' by next to nothing, and Bi's in Bi₂Se₃ by over half.", "We haven't compared a gradient at Pt with measurement, so the known error doesn't cover it."], "caution": "Some of these results are doubtful; see the notes after them.", "structure": {"cell": {"a": 4.442, "b": 10.542, "c": 7.513}, "sites": [["Y", "4c", 0, 0.0737, 0.25], ["Pt", "4c", 0, 0.7885, 0.25], ["In", "8f", 0, 0.3623, 0.0491]], "relaxed_in": "r²SCAN", "starting_structure": "a calculated one from the Alexandria database"}, "values": {"sites": {"Y": {"Vzz_1e21_V_per_m2": 7.47, "asymmetry": 0.93}, "Pt": {"Vzz_1e21_V_per_m2": 10.9, "asymmetry": 0.03, "Vzz_axis": "along c"}, "In": {"Vzz_1e21_V_per_m2": 7.61, "asymmetry": 0.03, "isotope": "115In", "quadrupole_coupling_size_MHz": 142, "highest_NQR_line_MHz": 23.7}}}, "ground_state": {"method": "r²SCAN", "program": "dft", "energy_above_hull_meV_per_atom": 0, "magnetic_order": "none"}, "notes_on_the_results": {"notes": ["By Löwdin's projections in the DFT code, Pt's d orbitals hold 9.04 electrons, and dxy + dx²−y² − (dxz + dyz)/2 − dz² is +0.03, with z along the axis of Vzz. These counts move charge from anions to cations, so they compare only between sites with like neighbours, and to about 0.03 electron. A positive imbalance makes Vzz more positive, but uneven p orbitals, which aren't counted, often outweigh it.", "The gradient at Pt is what is left of large parts that cancel.", "At Y and In, a coarser mesh of k-points may change the gradient by up to a quarter, or by 0.04 × 10²¹ V/m² where it is small.", "Where the asymmetry is near 1, Vzz's sign and axis say little."]}, "run_times": {"this_property": ["r²SCAN single point with electric field gradients (8 atoms, 2,240 k-points): 1.9 min on 4 vCPUs (Intel Xeon).", "r²SCAN single point with electric field gradients on a coarser k-mesh as a check (8 atoms, 1,080 k-points): 62 s on 4 vCPUs (Intel Xeon).", "r²SCAN single point (8 atoms, 540 k-points): 29 s on 4 vCPUs (AMD EPYC).", "Together these used 14 vCPU-minutes."]}}